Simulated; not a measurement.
{"formula": "BiScSe3", "space_group": "R3m", "property": "Pockels effect", "method": {"name": "r²SCAN perturbation theory for χ⁽²⁾, the Raman tensors and the Born charges, and r²SCAN+rVV10 finite displacements for the vibrations at Γ, in a clamped cell at 0 K and at low optical frequency", "program": "The DFT code, with our own scripts for combining those by Veithen, Gonze and Ghosez's formula", "known_error": "In our tests on three crystals whose gaps in r²SCAN are under 1.5 eV, CdSe's r was 0.9 times the measured one, GaAs's 1.4 times, and CuCl's had the wrong sign."}, "notes": ["r is in Voigt's notation, with x along a and z along c. Symmetry gives the entries that aren't listed, and all change sign in the inverted crystal.", "Each largest value is over all polarisations of the light and directions of the field. The field's sense, which isn't given, is the one that makes r positive, and its parts' signs follow that.", "A field E changes the refractive index n by −n³rE/2.", "If spin–orbit coupling, which this response leaves out, makes the real gap narrower than r²SCAN's is without it, the electrons' response is probably larger.", "Where a cation has a lone pair, as Pb, Bi and Sn can, r²SCAN can greatly overstate the polar distortion, as it did in PbTiO₃ and Sn₂P₂S₆.", "The tests that give the known error had no compound of Bi.", "The remaining notes are on the crystal's structure and ground state.", "Without spin–orbit coupling, the gap in r²SCAN+rVV10 of a compound of Pb, Bi or Po can be far wider than the real one, as it is in PbTe and Bi₂Te₃.", "With spin–orbit coupling a gap in r²SCAN+rVV10 is usually too narrow, so it needn't be nearer the real one than the gap without."], "structure": {"cell": {"a": 3.987, "c": 28.801}, "sites": [["Sc", "3a", 0, 0, 0], ["Bi", "3a", 0, 0, 0.2025], ["Se", "3a", 0, 0, 0.3784], ["Se", "3a", 0, 0, 0.6088], ["Se", "3a", 0, 0, 0.8137]], "relaxed_in": "r²SCAN+rVV10", "starting_structure": "a guess, made by putting other elements into a structure that a learned potential had relaxed, and scaling its cell"}, "values": {"largest_r_pm_per_V": 17.0, "largest_n3r_pm_per_V": 396, "largest_n3r_over_the_permittivity_along_the_field_pm_per_V": 35.7, "of_the_largest_r": {"light_polarised": "along c", "field": "along c", "electrons_part_pm_per_V": 8.19, "ions_part_pm_per_V": 8.84, "clamped_permittivity_along_the_field": 11.1, "vibrations_that_give_most": [{"frequency_cm-1": 88, "part_pm_per_V": 7.28, "kinetic_energy": "63% on Se and 27% on Bi"}, {"frequency_cm-1": 265, "part_pm_per_V": 1.77, "kinetic_energy": "80% on Sc and 19% on Se"}]}, "r_pm_per_V": {"r33": 17.0, "r22": -7.75, "r51": -5.09, "r13": 0.0}, "electrons_parts_pm_per_V": {"r33": 8.19, "r22": -1.95, "r51": -1.1, "r13": -0.77}, "ions_parts_pm_per_V": {"r33": 8.84, "r22": -5.8, "r51": -3.99, "r13": 0.76}, "refractive_indices_for_light_polarised": {"across c": 3.418, "along c": 2.854}}, "ground_state": {"method": "r²SCAN+rVV10", "program": "dft", "energy_above_hull_meV_per_atom": 42, "magnetic_order": "none"}, "notes_on_the_results": {"notes": ["The electrons' response keeps r²SCAN's own gap, which is about 1.5 eV on its k-mesh, though a mesh can miss the band edges. The cell is clamped, as above its acoustic resonances, so the part that a piezoelectric strain adds is left out.", "The product n³r is largest for about the same light and field as r.", "The ratio of n³r to the clamped permittivity along the field is largest for about the same light and field as r."]}, "run_times": {"this_property": ["r²SCAN DFPT Raman tensors and χ⁽²⁾ with their ground state (5 atoms, 6×6×6 k-mesh, 9×9×9 k-mesh for the density and further k-points of its own for the field's response): 3.4 min on 16 vCPUs (AMD EPYC).", "r²SCAN+rVV10 finite-difference Γ-point phonons with their ground state (5 atoms, 242 k-points): 37 s on 16 vCPUs (AMD EPYC).", "r²SCAN DFPT permittivity and Born charges with their ground state (5 atoms, 242 k-points, further k-points of its own for the field's response): 29 s on 16 vCPUs (AMD EPYC).", "Together these used 72 vCPU-minutes."]}}